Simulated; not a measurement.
{"formula": "CaPO3F·2H2O", "space_group": "P-1", "property": "effective masses", "method": {"name": "r²SCAN+rVV10 without spin–orbit coupling or phonons, as the bare bands' conductivity masses, averaged over each edge's carriers at 300 K", "program": "The DFT code and BoltzTraP2 26.3.1", "known_error": "We have no test on bands as narrow as its holes', whose masses depend strongly on the functional, and whose real carriers often hop as small polarons, while in our tests the electrons' masses of 12 semiconductors were 8% off HSE06's."}, "notes": ["A carrier's mass is the harmonic mean over directions.", "The distance to the next band is the least at one k-point, among the states within 0.1 eV of the edge.", "Coordinates of k are in the reciprocal axes of the conventional cell.", "The remaining notes are on the crystal's structure and ground state.", "The gap in r²SCAN+rVV10 is typically 20 to 30% too narrow, by our tests."], "values": {"electron_mass_mₑ": 0.54, "electron_masses_by_direction_mₑ": {"at 20° from [1−11]": 0.51, "at 20° from [111]": 0.54, "at 17° from [10−1]": 0.56}, "electron_mass_within_layers_mₑ": 0.53, "electron_density_of_states_mass_mₑ": 0.53, "effective_density_of_conduction_states_at_300_K_per_cm3": 9.7e+18, "conduction_bottom_at": "Γ", "distance_to_the_next_conduction_band_eV": 2.01, "hole_mass_mₑ": 8.2, "hole_masses_by_direction_mₑ": {"at 14° from the normal to the bc plane": 3.9, "at 22° from the normal to the ac plane": 14, "at 10° from [01−1]": 25}, "hole_mass_within_layers_mₑ": 6.4, "hole_density_of_states_mass_mₑ": 12, "effective_density_of_valence_states_at_300_K_per_cm3": 1e+21, "valence_top_at": "near k = (0.12, 0.19, 0.21)", "distance_to_the_next_valence_band_eV": 0.07}, "structure": {"cell": {"a": 5.702, "b": 5.96, "c": 8.252, "alpha": 109.26, "beta": 92.33, "gamma": 113.85}, "sites": [["Ca", "2i", 0.0251, 0.3282, 0.1493], ["H", "2i", 0.1129, 0.8656, 0.3668], ["H", "2i", 0.1937, 0.7764, 0.5101], ["H", "2i", 0.2255, 0.2943, 0.4785], ["H", "2i", 0.394, 0.2122, 0.3395], ["P", "2i", 0.4445, 0.1494, 0.8469], ["O", "2i", 0.0804, 0.7103, 0.3949], ["O", "2i", 0.2528, 0.1493, 0.967], ["O", "2i", 0.2238, 0.2152, 0.3549], ["O", "2i", 0.2692, 0.6963, 0.0671], ["O", "2i", 0.3601, 0.8678, 0.7162], ["F", "2i", 0.4128, 0.3066, 0.7306]], "relaxed_in": "r²SCAN+rVV10", "starting_structure": "a measured one from the Crystallography Open Database"}, "ground_state": {"method": "r²SCAN+rVV10", "program": "dft", "energy_above_hull_meV_per_atom": 27, "magnetic_order": "none"}, "notes_on_the_results": {"notes": ["The remaining notes are on the crystal's structure and ground state.", "Its volume ends 5% smaller than in the measured structure from which it began. The calculation leaves out thermal and zero-point expansion."]}, "run_times": {"this_property": ["r²SCAN+rVV10 single point with band energies, 6 runs (24 atoms, 48 k-points): from 8 s (bands at 1 k-point) to 26 s (bands at 320 k-points) on 16 vCPUs (AMD EPYC), summing to 83 s.", "BoltzTraP2, band interpolation and Boltzmann transport (24 atoms, 3 bands, 591 irreducible k-points): 10 s on 4 vCPUs (Intel Xeon).", "Together these used 23 vCPU-minutes."]}}